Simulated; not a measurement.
{"formula": "Rh3Ir", "space_group": "Cmmm", "property": "Bader charges", "method": {"name": "r²SCAN, with Bader's analysis of the density", "program": "our DFT code", "known_error": "In our tests on over 100 crystals, our DFT code's and VASP's mean charges of an element differed by 0.01 e in the median, and by about 0.3 e at most, in perchlorates, where our DFT code's match a calculation with all the electrons."}, "notes": ["A Bader charge is not an oxidation state: in a salt it's usually smaller, and in an alloy it also counts how the atoms share the space.", "Our own script averages the atoms' charges, and gives any maximum of the density on a bond between two like atoms of a non-metal or metalloid to those atoms.", "Electrons between the atoms, as in an electride, count as an atom's unless the density has a maximum there.", "The values leave out spin–orbit coupling."], "values": {"mean_charges_e": {"Rh": 0.05, "Ir": -0.16}, "mean_basin_volumes_Å3": {"Rh": 13.4, "Ir": 15.1}}, "structure": {"cell": {"a": 5.387, "b": 7.627, "c": 2.693}, "sites": [["Rh", "2a", 0, 0, 0], ["Rh", "4f", 0.25, 0.25, 0.5], ["Ir", "2b", 0.5, 0, 0]], "relaxed_in": "r²SCAN", "starting_structure": "a calculated one from the Alexandria database"}, "ground_state": {"method": "r²SCAN", "program": "our DFT code", "energy_above_hull_meV_per_atom": 6, "magnetic_order": "none"}, "run_times": {"this_property": ["Our DFT code, r²SCAN single point with Bader charges (4 atoms, 3,920 k-points): 47 s on 4 vCPUs (Intel Xeon)."]}}